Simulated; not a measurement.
{"material": "amorphous Zr₀.₉Er₀.₁O₁.₆₇N₀.₁₉ on GaN", "family": "amorphous insulators on GaN and silicon carbide", "design": {"channel": "GaN", "host": "Zr", "guest": "Er", "share": 0.1, "nitrogen": 0.1}, "what": "one periodic stack of amorphous Zr₀.₉Er₀.₁O₁.₆₇N₀.₁₉ and GaN(0001), with two interfaces", "formula": "Er4Ga120Zr34H18N128O71", "method": "Quenched from the melt with the learned potential PET-MAD, and partly relaxed in r²SCAN (our DFT code) with the channel's inner planes held. The barriers use this stack's line-up, HSE06 edges for the channel, and dielectric-dependent PBE0 edges for the vibrating glass. The channel is two mirrored halves, whose backs are capped with hydrogen and face each other across a gap.", "check_against_measurements": {"summary": "Barriers for holes were compared with 18 photoemission values from three groups, mostly of simple oxides on GaN. A change of insulator within one group's values was 0.63 eV off, against 1.03 eV for predicting no change, but among the metal oxides alone it was hardly better than predicting no change. Barriers for electrons failed the same check (1.6 eV off, no better than no change), and oxynitrides, the interface's own dipole and the other properties are unchecked.", "properties": {"barrier for holes": {"bar": "missed, with an error in a change of 0.63 eV, where 0.5 was allowed and predicting no change gives 1.03", "least_change_taken_as_resolved": "0.65 eV"}}, "failed": {"barrier for electrons": "an error in a change of 1.63 eV, against a bar of 0.50 and 1.60 for predicting no change"}}, "known_limit": "Against 12 measured cases on GaN and SiC, ten of this method's conduction edges were within about 0.8 eV, as often high as low. MgO's was about 3 eV too low, and that of an oxide of Al and Ti 1.5 eV too high. So a change in the barrier for electrons between insulators was no better than predicting none. Where our DFT code holds a lanthanide's 4f shell in the core, it uses pslibrary's PAW files with an added f projector. That projector was set by agreement with VASP, so a repeat in VASP isn't wholly independent.", "caveats": ["The learned potential treated Er as Y. DFT has Er with its 4f shell in the core, so the edges leave out any 4f levels.", "By our own rule, a cell is partly crystallised if its cations' strongest Bragg peak is over half a perfect crystal's. Glassy ones have 0.15 to 0.4 of it, and some lie between.", "The hybrid's gaps of these glasses can miss those of real films by about 2 eV either way. Silica's is 9.9 eV against a measured 8.9 (Afanas'ev and Stesmans, 2000), and MgO's barriers on GaN are 2.3 eV for holes and 0.1 for electrons, against a measured 1.2 and 2.8 (Supardan and colleagues, 2019)."], "against_photoemission": "This very pair wasn't compared. In the check's ZrO₂ on GaN, the insulator's conduction edge over the channel's valence edge is 0.32 eV below one group's measured value, and the barrier for holes is 0.75 eV above one group's measured value. Nitrogen moves the valence edge, and this design may miss by another amount.", "quench_ps": 13.8, "partly_crystallised": false, "strongest_bragg_peak_of_the_cations": 0.272, "barriers_ev": {"electrons": 0.81, "holes": 0.632}, "r2scan_gap_at_one_k_point_ev": 2.293, "largest_force_left_ev_angstrom": 0.057, "structure_from_learned_potential": {"lattice_angstrom": [[9.567, 5.524, 0.0], [-9.567, 5.524, 0.0], [0.0, 0.0, 45.601]], "sites_fractional": [["Ga", 0.0014, 0.5027, 0.6153], ["Ga", 0.1708, 0.8348, 0.616], ["Ga", 0.0037, 0.0067, 0.617], ["Ga", 0.1701, 0.338, 0.6175], ["Ga", 0.3345, 0.669, 0.6148], ["Ga", 0.3318, 0.1688, 0.6166], ["Ga", 0.4995, 0.4991, 0.6119], ["Ga", 0.6674, 0.8321, 0.6151], ["Ga", 0.5013, 0.0004, 0.6162], ["Ga", 0.6656, 0.3322, 0.615], ["Ga", 0.8332, 0.6675, 0.6137], ["Ga", 0.8322, 0.1665, 0.6142], ["N", 0.1666, 0.668, 0.601], ["N", 0.3338, 0.0026, 0.6022], ["N", 0.1684, 0.171, 0.6023], ["N", 0.3326, 0.5011, 0.6006], ["N", 0.5023, 0.836, 0.6012], ["N", 0.4986, 0.3304, 0.6008], ["N", 0.6674, 0.6666, 0.6002], ["N", 0.8364, 0.0007, 0.6011], ["N", 0.6645, 0.166, 0.6007], ["N", 0.833, 0.4996, 0.6008], ["N", 0.0032, 0.838, 0.6031], ["N", 0.0032, 0.3359, 0.6021], ["Ga", 0.1665, 0.6668, 0.5583], ["Ga", 0.3337, 0.0006, 0.5589], ["Ga", 0.167, 0.1675, 0.559], ["Ga", 0.3323, 0.4998, 0.5581], ["Ga", 0.5006, 0.8342, 0.5585], ["Ga", 0.4997, 0.332, 0.5581], ["Ga", 0.667, 0.6673, 0.5577], ["Ga", 0.8341, 0.0001, 0.5585], ["Ga", 0.666, 0.1662, 0.5582], ["Ga", 0.8333, 0.4995, 0.5582], ["Ga", 0.001, 0.8348, 0.559], ["Ga", 0.0011, 0.3339, 0.5589], ["N", 0.0, 0.5, 0.5443], ["N", 0.1667, 0.8333, 0.5443], ["N", 0.0, 0.0, 0.5443], ["N", 0.1667, 0.3333, 0.5443], ["N", 0.3333, 0.6667, 0.5443], ["N", 0.3333, 0.1667, 0.5443], ["N", 0.5, 0.5, 0.5443], ["N", 0.6667, 0.8333, 0.5443], ["N", 0.5, 0.0, 0.5443], ["N", 0.6667, 0.3333, 0.5443], ["N", 0.8333, 0.6667, 0.5443], ["N", 0.8333, 0.1667, 0.5443], ["Ga", 0.0, 0.5, 0.5014], ["Ga", 0.1667, 0.8333, 0.5014], ["Ga", 0.0, 0.0, 0.5014], ["Ga", 0.1667, 0.3333, 0.5014], ["Ga", 0.3333, 0.6667, 0.5014], ["Ga", 0.3333, 0.1667, 0.5014], ["Ga", 0.5, 0.5, 0.5014], ["Ga", 0.6667, 0.8333, 0.5014], ["Ga", 0.5, 0.0, 0.5014], ["Ga", 0.6667, 0.3333, 0.5014], ["Ga", 0.8333, 0.6667, 0.5014], ["Ga", 0.8333, 0.1667, 0.5014], ["N", 0.1667, 0.6667, 0.4873], ["N", 0.3333, 1.0, 0.4873], ["N", 0.1667, 0.1667, 0.4873], ["N", 0.3333, 0.5, 0.4873], ["N", 0.5, 0.8333, 0.4873], ["N", 0.5, 0.3333, 0.4873], ["N", 0.6667, 0.6667, 0.4873], ["N", 0.8333, 1.0, 0.4873], ["N", 0.6667, 0.1667, 0.4873], ["N", 0.8333, 0.5, 0.4873], ["N", 0.0, 0.8333, 0.4873], ["N", 1.0, 0.3333, 0.4873], ["Ga", 0.1667, 0.6667, 0.4444], ["Ga", 0.3333, 1.0, 0.4444], ["Ga", 0.1667, 0.1667, 0.4444], ["Ga", 0.3333, 0.5, 0.4444], ["Ga", 0.5, 0.8333, 0.4444], ["Ga", 0.5, 0.3333, 0.4444], ["Ga", 0.6667, 0.6667, 0.4444], ["Ga", 0.8333, 1.0, 0.4444], ["Ga", 0.6667, 0.1667, 0.4444], ["Ga", 0.8333, 0.5, 0.4444], ["Ga", 0.0, 0.8333, 0.4444], ["Ga", 1.0, 0.3333, 0.4444], ["N", 0.0, 0.5, 0.4304], ["N", 0.1667, 0.8333, 0.4304], ["N", 0.0, 0.0, 0.4304], ["N", 0.1667, 0.3333, 0.4304], ["N", 0.3333, 0.6667, 0.4304], ["N", 0.3333, 0.1667, 0.4304], ["N", 0.5, 0.5, 0.4304], ["N", 0.6667, 0.8333, 0.4304], ["N", 0.5, 0.0, 0.4304], ["N", 0.6667, 0.3333, 0.4304], ["N", 0.8333, 0.6667, 0.4304], ["N", 0.8333, 0.1667, 0.4304], ["Ga", 0.0, 0.5, 0.3875], ["Ga", 0.1667, 0.8333, 0.3875], ["Ga", 0.0, 0.0, 0.3875], ["Ga", 0.1667, 0.3333, 0.3875], ["Ga", 0.3333, 0.6667, 0.3875], ["Ga", 0.3333, 0.1667, 0.3875], ["Ga", 0.5, 0.5, 0.3875], ["Ga", 0.6667, 0.8333, 0.3875], ["Ga", 0.5, 0.0, 0.3875], ["Ga", 0.6667, 0.3333, 0.3875], ["Ga", 0.8333, 0.6667, 0.3875], ["Ga", 0.8333, 0.1667, 0.3875], ["N", 0.1667, 0.6667, 0.3734], ["N", 0.3333, 1.0, 0.3734], ["N", 0.1667, 0.1667, 0.3734], ["N", 0.3333, 0.5, 0.3734], ["N", 0.5, 0.8333, 0.3734], ["N", 0.5, 0.3333, 0.3734], ["N", 0.6667, 0.6667, 0.3734], ["N", 0.8333, 1.0, 0.3734], ["N", 0.6667, 0.1667, 0.3734], ["N", 0.8333, 0.5, 0.3734], ["N", 0.0, 0.8333, 0.3734], ["N", 1.0, 0.3333, 0.3734], ["H", 0.3333, 1.0, 0.3511], ["H", 0.1667, 0.1667, 0.3511], ["H", 0.3333, 0.5, 0.3511], ["H", 0.5, 0.8333, 0.3511], ["H", 0.6667, 0.6667, 0.3511], ["H", 0.6667, 0.1667, 0.3511], ["H", 0.8333, 0.5, 0.3511], ["H", 0.0, 0.8333, 0.3511], ["H", 1.0, 0.3333, 0.3511], ["Ga", 0.9972, 0.4951, 0.0028], ["Ga", 0.1676, 0.831, 0.0016], ["Ga", 0.9993, 0.9967, 0.0002], ["Ga", 0.1693, 0.328, 0.0008], ["Ga", 0.3322, 0.6604, 0.9981], ["Ga", 0.3304, 0.159, 0.0028], ["Ga", 0.4985, 0.493, 0.0007], ["Ga", 0.6671, 0.828, 0.9984], ["Ga", 0.5011, 0.9975, 0.9995], ["Ga", 0.6681, 0.3306, 0.9998], ["Ga", 0.8361, 0.6629, 0.0005], ["Ga", 0.8315, 0.162, 0.0005], ["N", 0.1683, 0.6627, 0.0141], ["N", 0.3359, 0.9948, 0.0151], ["N", 0.1646, 0.161, 0.0154], ["N", 0.3329, 0.4973, 0.0139], ["N", 0.4992, 0.8282, 0.0121], ["N", 0.5, 0.328, 0.0142], ["N", 0.6659, 0.6621, 0.0134], ["N", 0.8298, 0.9941, 0.014], ["N", 0.6657, 0.1626, 0.014], ["N", 0.8318, 0.4967, 0.0153], ["N", 0.002, 0.8322, 0.0146], ["N", 0.0007, 0.3282, 0.014], ["Ga", 0.1677, 0.6664, 0.057], ["Ga", 0.3341, 0.9991, 0.0575], ["Ga", 0.1659, 0.1657, 0.0576], ["Ga", 0.3333, 0.5001, 0.0568], ["Ga", 0.5, 0.8326, 0.056], ["Ga", 0.5007, 0.3331, 0.057], ["Ga", 0.6668, 0.6666, 0.0565], ["Ga", 0.8326, 0.9989, 0.0567], ["Ga", 0.6665, 0.1662, 0.0568], ["Ga", 0.8327, 0.4998, 0.0575], ["Ga", 0.0003, 0.8335, 0.0571], ["Ga", 0.0002, 0.3322, 0.057], ["N", 0.0, 0.5, 0.071], ["N", 0.1667, 0.8333, 0.071], ["N", 0.0, 0.0, 0.071], ["N", 0.1667, 0.3333, 0.071], ["N", 0.3333, 0.6667, 0.071], ["N", 0.3333, 0.1667, 0.071], ["N", 0.5, 0.5, 0.071], ["N", 0.6667, 0.8333, 0.071], ["N", 0.5, 0.0, 0.071], ["N", 0.6667, 0.3333, 0.071], ["N", 0.8333, 0.6667, 0.071], ["N", 0.8333, 0.1667, 0.071], ["Ga", 0.0, 0.5, 0.1139], ["Ga", 0.1667, 0.8333, 0.1139], ["Ga", 0.0, 0.0, 0.1139], ["Ga", 0.1667, 0.3333, 0.1139], ["Ga", 0.3333, 0.6667, 0.1139], ["Ga", 0.3333, 0.1667, 0.1139], ["Ga", 0.5, 0.5, 0.1139], ["Ga", 0.6667, 0.8333, 0.1139], ["Ga", 0.5, 0.0, 0.1139], ["Ga", 0.6667, 0.3333, 0.1139], ["Ga", 0.8333, 0.6667, 0.1139], ["Ga", 0.8333, 0.1667, 0.1139], ["N", 0.1667, 0.6667, 0.1279], ["N", 0.3333, 1.0, 0.1279], ["N", 0.1667, 0.1667, 0.1279], ["N", 0.3333, 0.5, 0.1279], ["N", 0.5, 0.8333, 0.1279], ["N", 0.5, 0.3333, 0.1279], ["N", 0.6667, 0.6667, 0.1279], ["N", 0.8333, 1.0, 0.1279], ["N", 0.6667, 0.1667, 0.1279], ["N", 0.8333, 0.5, 0.1279], ["N", 0.0, 0.8333, 0.1279], ["N", 1.0, 0.3333, 0.1279], ["Ga", 0.1667, 0.6667, 0.1709], ["Ga", 0.3333, 1.0, 0.1709], ["Ga", 0.1667, 0.1667, 0.1709], ["Ga", 0.3333, 0.5, 0.1709], ["Ga", 0.5, 0.8333, 0.1709], ["Ga", 0.5, 0.3333, 0.1709], ["Ga", 0.6667, 0.6667, 0.1709], ["Ga", 0.8333, 1.0, 0.1709], ["Ga", 0.6667, 0.1667, 0.1709], ["Ga", 0.8333, 0.5, 0.1709], ["Ga", 0.0, 0.8333, 0.1709], ["Ga", 1.0, 0.3333, 0.1709], ["N", 0.0, 0.5, 0.1849], ["N", 0.1667, 0.8333, 0.1849], ["N", 0.0, 0.0, 0.1849], ["N", 0.1667, 0.3333, 0.1849], ["N", 0.3333, 0.6667, 0.1849], ["N", 0.3333, 0.1667, 0.1849], ["N", 0.5, 0.5, 0.1849], ["N", 0.6667, 0.8333, 0.1849], ["N", 0.5, 0.0, 0.1849], ["N", 0.6667, 0.3333, 0.1849], ["N", 0.8333, 0.6667, 0.1849], ["N", 0.8333, 0.1667, 0.1849], ["Ga", 0.0, 0.5, 0.2278], ["Ga", 0.1667, 0.8333, 0.2278], ["Ga", 0.0, 0.0, 0.2278], ["Ga", 0.1667, 0.3333, 0.2278], ["Ga", 0.3333, 0.6667, 0.2278], ["Ga", 0.3333, 0.1667, 0.2278], ["Ga", 0.5, 0.5, 0.2278], ["Ga", 0.6667, 0.8333, 0.2278], ["Ga", 0.5, 0.0, 0.2278], ["Ga", 0.6667, 0.3333, 0.2278], ["Ga", 0.8333, 0.6667, 0.2278], ["Ga", 0.8333, 0.1667, 0.2278], ["N", 0.1667, 0.6667, 0.2419], ["N", 0.3333, 1.0, 0.2419], ["N", 0.1667, 0.1667, 0.2419], ["N", 0.3333, 0.5, 0.2419], ["N", 0.5, 0.8333, 0.2419], ["N", 0.5, 0.3333, 0.2419], ["N", 0.6667, 0.6667, 0.2419], ["N", 0.8333, 1.0, 0.2419], ["N", 0.6667, 0.1667, 0.2419], ["N", 0.8333, 0.5, 0.2419], ["N", 0.0, 0.8333, 0.2419], ["N", 1.0, 0.3333, 0.2419], ["H", 0.3333, 1.0, 0.2642], ["H", 0.1667, 0.1667, 0.2642], ["H", 0.3333, 0.5, 0.2642], ["H", 0.5, 0.8333, 0.2642], ["H", 0.6667, 0.6667, 0.2642], ["H", 0.6667, 0.1667, 0.2642], ["H", 0.8333, 0.5, 0.2642], ["H", 0.0, 0.8333, 0.2642], ["H", 1.0, 0.3333, 0.2642], ["O", 0.8662, 0.3207, 0.8506], ["O", 0.2825, 0.398, 0.7116], ["O", 0.3037, 0.7565, 0.7829], ["Zr", 0.5977, 0.7548, 0.734], ["O", 0.2902, 0.1979, 0.8211], ["Zr", 0.2086, 0.3237, 0.8162], ["O", 0.6803, 0.6676, 0.9102], ["O", 0.5185, 0.0244, 0.892], ["Zr", 0.5047, 0.63, 0.9308], ["O", 0.3648, 0.0297, 0.7994], ["O", 0.6604, 0.8146, 0.9564], ["O", 0.7112, 0.3892, 0.8975], ["Zr", 0.8552, 0.8157, 0.9336], ["O", 0.1909, 0.8303, 0.9611], ["Zr", 0.3821, 0.5463, 0.6788], ["O", 0.5444, 0.7727, 0.7768], ["Zr", 0.0437, 0.0169, 0.88], ["O", 0.4728, 0.4736, 0.9603], ["Zr", 0.8254, 0.6068, 0.8119], ["O", 0.3169, 0.1339, 0.9628], ["Zr", 0.4111, 0.3739, 0.7396], ["N", 0.9663, 0.1532, 0.7114], ["O", 0.8749, 0.0097, 0.9078], ["O", 0.6838, 0.9426, 0.7128], ["O", 0.4138, 0.71, 0.713], ["O", 0.3216, 0.6451, 0.9558], ["O", 0.421, 0.4602, 0.9039], ["Zr", 0.7993, 0.1222, 0.7386], ["O", 0.5026, 0.4932, 0.6527], ["O", 0.8354, 0.1621, 0.9596], ["O", 0.0447, 0.7502, 0.8213], ["O", 0.875, 0.3211, 0.7591], ["O", 0.8316, 0.5123, 0.7042], ["Zr", 0.663, 0.2164, 0.8714], ["Zr", 0.1677, 0.9702, 0.8171], ["Zr", 0.8584, 0.2744, 0.8033], ["O", 0.1775, 0.2967, 0.9608], ["O", 0.27, 0.1613, 0.7258], ["O", 0.0706, 0.4873, 0.8017], ["Zr", 0.3569, 0.014, 0.9337], ["O", 0.0155, 0.0446, 0.6585], ["Zr", 0.8224, 0.0045, 0.6758], ["O", 0.4139, 0.187, 0.9121], ["O", 0.1568, 0.1736, 0.9094], ["O", 0.546, 0.344, 0.7095], ["Zr", 0.5151, 0.2527, 0.8125], ["Zr", 0.34, 0.812, 0.6845], ["O", 0.1753, 0.8172, 0.6572], ["Zr", 0.8724, 0.97, 0.7981], ["O", 0.1682, 0.8665, 0.7545], ["Zr", 0.0056, 0.6861, 0.6813], ["O", 0.9763, 0.9977, 0.9601], ["N", 0.3554, 0.54, 0.8252], ["Zr", 0.4764, 0.1623, 0.68], ["Er", 0.1209, 0.6424, 0.7572], ["O", 0.7431, 0.395, 0.7982], ["N", 0.986, 0.8367, 0.9001], ["Zr", 0.5226, 0.9471, 0.7939], ["Zr", 0.8337, 0.382, 0.9306], ["O", 0.9687, 0.8196, 0.7056], ["Zr", 0.6647, 0.5112, 0.6787], ["Zr", 0.9663, 0.8293, 0.7479], ["O", 0.6933, 0.3377, 0.9604], ["Zr", 0.0504, 0.4208, 0.8742], ["O", 0.5766, 0.6075, 0.7029], ["Zr", 0.0388, 0.7252, 0.8717], ["N", 0.185, 0.6389, 0.8644], ["O", 0.0509, 0.9829, 0.7821], ["O", 0.3838, 0.9981, 0.7089], ["O", 0.8129, 0.8786, 0.7539], ["O", 0.1295, 0.3145, 0.8577], ["O", 0.7578, 0.7467, 0.8072], ["O", 0.4776, 0.9979, 0.6574], ["O", 0.4897, 0.2643, 0.7657], ["O", 0.6917, 0.8326, 0.6546], ["Er", 0.661, 0.9943, 0.9265], ["O", 0.4353, 0.8433, 0.835], ["O", 0.7189, 0.2235, 0.7133], ["O", 0.776, 0.2028, 0.9066], ["O", 0.4977, 0.7778, 0.904], ["O", 0.9977, 0.5061, 0.9623], ["O", 0.9928, 0.5719, 0.9064], ["O", 0.8317, 0.6531, 0.6548], ["O", 0.622, 0.1456, 0.8238], ["O", 0.5047, 0.0031, 0.9575], ["O", 0.5881, 0.5628, 0.7562], ["O", 0.8365, 0.6016, 0.856], ["Zr", 0.386, 0.8225, 0.8774], ["O", 0.9059, 0.6338, 0.7649], ["Zr", 0.0031, 0.1817, 0.9357], ["Zr", 0.5206, 0.5911, 0.7973], ["N", 0.8184, 0.1627, 0.6552], ["O", 0.5299, 0.2773, 0.8564], ["O", 0.2014, 0.3545, 0.6586], ["O", 0.9843, 0.9882, 0.8372], ["N", 0.6578, 0.3273, 0.6575], ["Zr", 0.25, 0.6414, 0.8201], ["Er", 0.7248, 0.3917, 0.7458], ["Er", 0.6128, 0.4921, 0.8754], ["O", 0.1498, 0.683, 0.7092], ["O", 0.1832, 0.9482, 0.8607], ["O", 0.5295, 0.0386, 0.7565], ["O", 0.8563, 0.6821, 0.9611], ["N", 0.3406, 0.6751, 0.6557], ["N", 0.751, 0.0594, 0.7869], ["Zr", 0.3386, 0.2931, 0.9328], ["O", 0.3254, 0.1694, 0.6588], ["O", 0.0445, 0.371, 0.9165], ["Zr", 0.3518, 0.0486, 0.7496], ["O", 0.9852, 0.5058, 0.6566], ["Zr", 0.8294, 0.3265, 0.6763], ["Zr", 0.1497, 0.1987, 0.6904], ["Zr", 0.1538, 0.6581, 0.9387], ["O", 0.2516, 0.8298, 0.9083], ["O", 0.0065, 0.2062, 0.8026], ["O", 0.3395, 0.404, 0.7781], ["O", 0.5939, 0.4847, 0.8219]]}, "structure_after_r2scan": {"lattice_angstrom": [[9.567, 5.524, 0.0], [-9.567, 5.524, 0.0], [0.0, 0.0, 45.601]], "sites_fractional": [["Ga", 0.0009, 0.5042, 0.6157], ["Ga", 0.1698, 0.8359, 0.616], ["Ga", 0.0033, 0.0094, 0.6175], ["Ga", 0.1703, 0.3394, 0.6175], ["Ga", 0.3343, 0.6708, 0.6149], ["Ga", 0.3325, 0.17, 0.6165], ["Ga", 0.4994, 0.5006, 0.6119], ["Ga", 0.6677, 0.8345, 0.6146], ["Ga", 0.5006, 0.0019, 0.6162], ["Ga", 0.6657, 0.3343, 0.6152], ["Ga", 0.8331, 0.669, 0.6138], ["Ga", 0.8314, 0.1688, 0.6142], ["N", 0.1658, 0.6692, 0.6011], ["N", 0.3332, 0.0032, 0.6021], ["N", 0.1686, 0.1723, 0.6023], ["N", 0.3329, 0.5028, 0.6007], ["N", 0.5021, 0.8379, 0.6011], ["N", 0.4986, 0.3324, 0.6007], ["N", 0.6675, 0.6681, 0.6001], ["N", 0.837, 0.0034, 0.601], ["N", 0.6638, 0.1677, 0.6006], ["N", 0.8334, 0.5015, 0.6008], ["N", 0.0027, 0.8402, 0.6031], ["N", 0.0035, 0.3379, 0.6022], ["Ga", 0.1663, 0.6668, 0.5585], ["Ga", 0.3336, 0.0007, 0.559], ["Ga", 0.167, 0.1677, 0.5592], ["Ga", 0.3323, 0.5, 0.5582], ["Ga", 0.5005, 0.8344, 0.5585], ["Ga", 0.4997, 0.3323, 0.5582], ["Ga", 0.6671, 0.6673, 0.5577], ["Ga", 0.8344, 0.0005, 0.5585], ["Ga", 0.6658, 0.1664, 0.5583], ["Ga", 0.8333, 0.4996, 0.5583], ["Ga", 0.001, 0.8352, 0.5592], ["Ga", 0.0012, 0.3343, 0.559], ["N", 0.0, 0.5, 0.5443], ["N", 0.1667, 0.8333, 0.5443], ["N", 0.0, 0.0, 0.5443], ["N", 0.1667, 0.3333, 0.5443], ["N", 0.3333, 0.6667, 0.5443], ["N", 0.3333, 0.1667, 0.5443], ["N", 0.5, 0.5, 0.5443], ["N", 0.6667, 0.8333, 0.5443], ["N", 0.5, 0.0, 0.5443], ["N", 0.6667, 0.3333, 0.5443], ["N", 0.8333, 0.6667, 0.5443], ["N", 0.8333, 0.1667, 0.5443], ["Ga", 0.0, 0.5, 0.5014], ["Ga", 0.1667, 0.8333, 0.5014], ["Ga", 0.0, 0.0, 0.5014], ["Ga", 0.1667, 0.3333, 0.5014], ["Ga", 0.3333, 0.6667, 0.5014], ["Ga", 0.3333, 0.1667, 0.5014], ["Ga", 0.5, 0.5, 0.5014], ["Ga", 0.6667, 0.8333, 0.5014], ["Ga", 0.5, 0.0, 0.5014], ["Ga", 0.6667, 0.3333, 0.5014], ["Ga", 0.8333, 0.6667, 0.5014], ["Ga", 0.8333, 0.1667, 0.5014], ["N", 0.1667, 0.6667, 0.4873], ["N", 0.3333, 1.0, 0.4873], ["N", 0.1667, 0.1667, 0.4873], ["N", 0.3333, 0.5, 0.4873], ["N", 0.5, 0.8333, 0.4873], ["N", 0.5, 0.3333, 0.4873], ["N", 0.6667, 0.6667, 0.4873], ["N", 0.8333, 1.0, 0.4873], ["N", 0.6667, 0.1667, 0.4873], ["N", 0.8333, 0.5, 0.4873], ["N", 0.0, 0.8333, 0.4873], ["N", 1.0, 0.3333, 0.4873], ["Ga", 0.1667, 0.6667, 0.4444], ["Ga", 0.3333, 1.0, 0.4444], ["Ga", 0.1667, 0.1667, 0.4444], ["Ga", 0.3333, 0.5, 0.4444], ["Ga", 0.5, 0.8333, 0.4444], ["Ga", 0.5, 0.3333, 0.4444], ["Ga", 0.6667, 0.6667, 0.4444], ["Ga", 0.8333, 1.0, 0.4444], ["Ga", 0.6667, 0.1667, 0.4444], ["Ga", 0.8333, 0.5, 0.4444], ["Ga", 0.0, 0.8333, 0.4444], ["Ga", 1.0, 0.3333, 0.4444], ["N", 0.0, 0.5, 0.4304], ["N", 0.1667, 0.8333, 0.4304], ["N", 0.0, 0.0, 0.4304], ["N", 0.1667, 0.3333, 0.4304], ["N", 0.3333, 0.6667, 0.4304], ["N", 0.3333, 0.1667, 0.4304], ["N", 0.5, 0.5, 0.4304], ["N", 0.6667, 0.8333, 0.4304], ["N", 0.5, 0.0, 0.4304], ["N", 0.6667, 0.3333, 0.4304], ["N", 0.8333, 0.6667, 0.4304], ["N", 0.8333, 0.1667, 0.4304], ["Ga", 0.0, 0.5, 0.3875], ["Ga", 0.1667, 0.8333, 0.3875], ["Ga", 0.0, 0.0, 0.3875], ["Ga", 0.1667, 0.3333, 0.3875], ["Ga", 0.3333, 0.6667, 0.3875], ["Ga", 0.3333, 0.1667, 0.3875], ["Ga", 0.5, 0.5, 0.3875], ["Ga", 0.6667, 0.8333, 0.3875], ["Ga", 0.5, 0.0, 0.3875], ["Ga", 0.6667, 0.3333, 0.3875], ["Ga", 0.8333, 0.6667, 0.3875], ["Ga", 0.8333, 0.1667, 0.3875], ["N", 0.1667, 0.6667, 0.3734], ["N", 0.3333, 1.0, 0.3734], ["N", 0.1667, 0.1667, 0.3734], ["N", 0.3333, 0.5, 0.3734], ["N", 0.5, 0.8333, 0.3734], ["N", 0.5, 0.3333, 0.3734], ["N", 0.6667, 0.6667, 0.3734], ["N", 0.8333, 1.0, 0.3734], ["N", 0.6667, 0.1667, 0.3734], ["N", 0.8333, 0.5, 0.3734], ["N", 0.0, 0.8333, 0.3734], ["N", 1.0, 0.3333, 0.3734], ["H", 0.3333, 1.0, 0.3511], ["H", 0.1667, 0.1667, 0.3511], ["H", 0.3333, 0.5, 0.3511], ["H", 0.5, 0.8333, 0.3511], ["H", 0.6667, 0.6667, 0.3511], ["H", 0.6667, 0.1667, 0.3511], ["H", 0.8333, 0.5, 0.3511], ["H", 0.0, 0.8333, 0.3511], ["H", 1.0, 0.3333, 0.3511], ["Ga", 0.9967, 0.4971, 0.0024], ["Ga", 0.1674, 0.8329, 0.0014], ["Ga", 0.9987, 0.9982, 0.9999], ["Ga", 0.169, 0.3295, 0.0005], ["Ga", 0.3311, 0.6615, 0.9978], ["Ga", 0.3304, 0.1609, 0.0024], ["Ga", 0.498, 0.4946, 0.0003], ["Ga", 0.6663, 0.8297, 0.9981], ["Ga", 0.501, 0.999, 0.9989], ["Ga", 0.6675, 0.3322, 0.9997], ["Ga", 0.8352, 0.6645, 1.0], ["Ga", 0.8304, 0.1629, 0.0001], ["N", 0.168, 0.6644, 0.014], ["N", 0.3362, 0.9967, 0.0148], ["N", 0.1645, 0.1624, 0.0152], ["N", 0.3325, 0.4987, 0.0138], ["N", 0.4985, 0.8295, 0.0119], ["N", 0.4995, 0.3298, 0.0141], ["N", 0.6653, 0.6638, 0.0131], ["N", 0.8293, 0.9955, 0.0138], ["N", 0.6653, 0.1639, 0.0139], ["N", 0.8316, 0.4985, 0.0152], ["N", 0.0015, 0.8335, 0.0143], ["N", 0.0002, 0.3297, 0.0136], ["Ga", 0.1677, 0.6667, 0.0569], ["Ga", 0.3343, 0.9995, 0.0573], ["Ga", 0.1659, 0.1658, 0.0574], ["Ga", 0.3332, 0.5003, 0.0567], ["Ga", 0.4999, 0.8328, 0.0558], ["Ga", 0.5006, 0.3334, 0.0569], ["Ga", 0.6667, 0.6668, 0.0563], ["Ga", 0.8325, 0.9991, 0.0566], ["Ga", 0.6663, 0.1663, 0.0567], ["Ga", 0.8326, 0.5001, 0.0573], ["Ga", 0.0002, 0.8337, 0.0569], ["Ga", 0.0, 0.3324, 0.0568], ["N", 0.0, 0.5, 0.071], ["N", 0.1667, 0.8333, 0.071], ["N", 0.0, 0.0, 0.071], ["N", 0.1667, 0.3333, 0.071], ["N", 0.3333, 0.6667, 0.071], ["N", 0.3333, 0.1667, 0.071], ["N", 0.5, 0.5, 0.071], ["N", 0.6667, 0.8333, 0.071], ["N", 0.5, 0.0, 0.071], ["N", 0.6667, 0.3333, 0.071], ["N", 0.8333, 0.6667, 0.071], ["N", 0.8333, 0.1667, 0.071], ["Ga", 0.0, 0.5, 0.1139], ["Ga", 0.1667, 0.8333, 0.1139], ["Ga", 0.0, 0.0, 0.1139], ["Ga", 0.1667, 0.3333, 0.1139], ["Ga", 0.3333, 0.6667, 0.1139], ["Ga", 0.3333, 0.1667, 0.1139], ["Ga", 0.5, 0.5, 0.1139], ["Ga", 0.6667, 0.8333, 0.1139], ["Ga", 0.5, 0.0, 0.1139], ["Ga", 0.6667, 0.3333, 0.1139], ["Ga", 0.8333, 0.6667, 0.1139], ["Ga", 0.8333, 0.1667, 0.1139], ["N", 0.1667, 0.6667, 0.1279], ["N", 0.3333, 1.0, 0.1279], ["N", 0.1667, 0.1667, 0.1279], ["N", 0.3333, 0.5, 0.1279], ["N", 0.5, 0.8333, 0.1279], ["N", 0.5, 0.3333, 0.1279], ["N", 0.6667, 0.6667, 0.1279], ["N", 0.8333, 1.0, 0.1279], ["N", 0.6667, 0.1667, 0.1279], ["N", 0.8333, 0.5, 0.1279], ["N", 0.0, 0.8333, 0.1279], ["N", 1.0, 0.3333, 0.1279], ["Ga", 0.1667, 0.6667, 0.1709], ["Ga", 0.3333, 1.0, 0.1709], ["Ga", 0.1667, 0.1667, 0.1709], ["Ga", 0.3333, 0.5, 0.1709], ["Ga", 0.5, 0.8333, 0.1709], ["Ga", 0.5, 0.3333, 0.1709], ["Ga", 0.6667, 0.6667, 0.1709], ["Ga", 0.8333, 1.0, 0.1709], ["Ga", 0.6667, 0.1667, 0.1709], ["Ga", 0.8333, 0.5, 0.1709], ["Ga", 0.0, 0.8333, 0.1709], ["Ga", 1.0, 0.3333, 0.1709], ["N", 0.0, 0.5, 0.1849], ["N", 0.1667, 0.8333, 0.1849], ["N", 0.0, 0.0, 0.1849], ["N", 0.1667, 0.3333, 0.1849], ["N", 0.3333, 0.6667, 0.1849], ["N", 0.3333, 0.1667, 0.1849], ["N", 0.5, 0.5, 0.1849], ["N", 0.6667, 0.8333, 0.1849], ["N", 0.5, 0.0, 0.1849], ["N", 0.6667, 0.3333, 0.1849], ["N", 0.8333, 0.6667, 0.1849], ["N", 0.8333, 0.1667, 0.1849], ["Ga", 0.0, 0.5, 0.2278], ["Ga", 0.1667, 0.8333, 0.2278], ["Ga", 0.0, 0.0, 0.2278], ["Ga", 0.1667, 0.3333, 0.2278], ["Ga", 0.3333, 0.6667, 0.2278], ["Ga", 0.3333, 0.1667, 0.2278], ["Ga", 0.5, 0.5, 0.2278], ["Ga", 0.6667, 0.8333, 0.2278], ["Ga", 0.5, 0.0, 0.2278], ["Ga", 0.6667, 0.3333, 0.2278], ["Ga", 0.8333, 0.6667, 0.2278], ["Ga", 0.8333, 0.1667, 0.2278], ["N", 0.1667, 0.6667, 0.2419], ["N", 0.3333, 1.0, 0.2419], ["N", 0.1667, 0.1667, 0.2419], ["N", 0.3333, 0.5, 0.2419], ["N", 0.5, 0.8333, 0.2419], ["N", 0.5, 0.3333, 0.2419], ["N", 0.6667, 0.6667, 0.2419], ["N", 0.8333, 1.0, 0.2419], ["N", 0.6667, 0.1667, 0.2419], ["N", 0.8333, 0.5, 0.2419], ["N", 0.0, 0.8333, 0.2419], ["N", 1.0, 0.3333, 0.2419], ["H", 0.3333, 1.0, 0.2642], ["H", 0.1667, 0.1667, 0.2642], ["H", 0.3333, 0.5, 0.2642], ["H", 0.5, 0.8333, 0.2642], ["H", 0.6667, 0.6667, 0.2642], ["H", 0.6667, 0.1667, 0.2642], ["H", 0.8333, 0.5, 0.2642], ["H", 0.0, 0.8333, 0.2642], ["H", 1.0, 0.3333, 0.2642], ["O", 0.861, 0.3279, 0.8506], ["O", 0.2811, 0.4046, 0.7114], ["O", 0.2965, 0.766, 0.782], ["Zr", 0.592, 0.7612, 0.7339], ["O", 0.2864, 0.2035, 0.8216], ["Zr", 0.202, 0.3273, 0.817], ["O", 0.6798, 0.6741, 0.9095], ["O", 0.5169, 0.0262, 0.8918], ["Zr", 0.5047, 0.6344, 0.9304], ["O", 0.3604, 0.0381, 0.7987], ["O", 0.6587, 0.8195, 0.956], ["O", 0.7091, 0.3966, 0.8975], ["Zr", 0.8532, 0.8208, 0.9334], ["O", 0.1908, 0.8347, 0.9609], ["Zr", 0.3841, 0.5538, 0.6789], ["O", 0.5395, 0.7796, 0.7772], ["Zr", 0.0418, 0.0245, 0.8796], ["O", 0.4724, 0.4775, 0.96], ["Zr", 0.82, 0.6145, 0.8113], ["O", 0.3193, 0.1394, 0.9624], ["Zr", 0.4007, 0.3728, 0.7405], ["N", 0.9572, 0.1623, 0.7111], ["O", 0.8701, 0.014, 0.908], ["O", 0.6755, 0.9493, 0.7119], ["O", 0.4097, 0.7137, 0.7125], ["O", 0.3184, 0.6472, 0.9556], ["O", 0.4237, 0.4641, 0.9035], ["Zr", 0.7865, 0.1245, 0.7388], ["O", 0.5029, 0.4988, 0.6526], ["O", 0.8303, 0.1616, 0.9592], ["O", 0.0407, 0.7591, 0.8205], ["O", 0.8607, 0.3234, 0.7584], ["O", 0.8287, 0.5164, 0.7044], ["Zr", 0.6573, 0.2216, 0.8714], ["Zr", 0.1629, 0.9775, 0.8162], ["Zr", 0.8516, 0.2847, 0.8029], ["O", 0.1762, 0.3009, 0.9605], ["O", 0.26, 0.1642, 0.7263], ["O", 0.0557, 0.5036, 0.7996], ["Zr", 0.3561, 0.0162, 0.9335], ["O", 0.0128, 0.0511, 0.6588], ["Zr", 0.8172, 0.0087, 0.676], ["O", 0.4074, 0.1857, 0.911], ["O", 0.1542, 0.1801, 0.9092], ["O", 0.5412, 0.3533, 0.7094], ["Zr", 0.509, 0.2604, 0.8126], ["Zr", 0.3367, 0.8167, 0.6845], ["O", 0.1708, 0.8186, 0.6571], ["Zr", 0.8666, 0.9787, 0.7984], ["O", 0.1597, 0.875, 0.7548], ["Zr", 0.0021, 0.6902, 0.6818], ["O", 0.9766, 0.0018, 0.9599], ["N", 0.3419, 0.5459, 0.8234], ["Zr", 0.4812, 0.1681, 0.68], ["Er", 0.1117, 0.6553, 0.7573], ["O", 0.7336, 0.4034, 0.7973], ["N", 0.9843, 0.8437, 0.9], ["Zr", 0.5173, 0.9534, 0.794], ["Zr", 0.83, 0.3868, 0.9304], ["O", 0.9631, 0.8239, 0.7057], ["Zr", 0.6631, 0.5176, 0.6791], ["Zr", 0.9591, 0.8393, 0.7478], ["O", 0.6892, 0.3399, 0.9602], ["Zr", 0.0435, 0.4268, 0.8746], ["O", 0.5859, 0.6271, 0.7015], ["Zr", 0.035, 0.7326, 0.8713], ["N", 0.1795, 0.6442, 0.8639], ["O", 0.0453, 0.9945, 0.7819], ["O", 0.3765, 0.0022, 0.7085], ["O", 0.8074, 0.8914, 0.7531], ["O", 0.1254, 0.3227, 0.8582], ["O", 0.7555, 0.756, 0.8064], ["O", 0.476, 0.0009, 0.6571], ["O", 0.4879, 0.268, 0.7649], ["O", 0.6899, 0.8394, 0.6539], ["Er", 0.6594, 0.9984, 0.9259], ["O", 0.4276, 0.8497, 0.8345], ["O", 0.7049, 0.2272, 0.7128], ["O", 0.7699, 0.207, 0.9065], ["O", 0.4968, 0.7814, 0.9038], ["O", 0.9954, 0.5116, 0.9621], ["O", 0.9916, 0.5771, 0.9061], ["O", 0.8308, 0.6566, 0.6547], ["O", 0.6163, 0.1543, 0.8236], ["O", 0.5052, 0.0049, 0.957], ["O", 0.5737, 0.5684, 0.7555], ["O", 0.8336, 0.6096, 0.8557], ["Zr", 0.3834, 0.8241, 0.877], ["O", 0.897, 0.6426, 0.7642], ["Zr", 0.0011, 0.1857, 0.9358], ["Zr", 0.5118, 0.5965, 0.797], ["N", 0.8156, 0.1677, 0.655], ["O", 0.53, 0.2892, 0.8563], ["O", 0.2011, 0.3583, 0.6583], ["O", 0.9791, 0.999, 0.8372], ["N", 0.6598, 0.3328, 0.6574], ["Zr", 0.2375, 0.6486, 0.8189], ["Er", 0.7179, 0.3969, 0.7453], ["Er", 0.6158, 0.5008, 0.8753], ["O", 0.1467, 0.69, 0.7097], ["O", 0.1765, 0.9551, 0.8601], ["O", 0.5234, 0.0375, 0.7557], ["O", 0.8519, 0.6847, 0.9606], ["N", 0.339, 0.6793, 0.6556], ["N", 0.7457, 0.0678, 0.7872], ["Zr", 0.3378, 0.2963, 0.9322], ["O", 0.3324, 0.1737, 0.6581], ["O", 0.037, 0.3732, 0.9168], ["Zr", 0.3473, 0.0523, 0.7493], ["O", 0.9828, 0.5085, 0.6568], ["Zr", 0.8298, 0.3301, 0.6773], ["Zr", 0.1425, 0.2056, 0.6912], ["Zr", 0.1513, 0.6619, 0.9383], ["O", 0.2501, 0.8332, 0.9079], ["O", 0.0015, 0.2201, 0.8025], ["O", 0.3321, 0.4015, 0.7788], ["O", 0.5894, 0.4965, 0.8223]]}, "definitions": "The barrier for holes is the channel's valence edge less the insulator's, and that for electrons is the insulator's conduction edge less the channel's. By our own rule, the glass's valence edge passes over one filled level for every 20 anions, which in oxides usually puts it 0.2 to 0.7 eV under the highest, and with nitrogen can put it further. Its conduction edge passes over up to as many empty levels that are spread over fewer than ten atoms.", "run_times": ["r²SCAN and HSE06 on the channel's crystal in our DFT code (4 atoms): 11 s on 16 vCPUs (Intel Xeon).", "melt, quench and vibrations of the glass with PET-MAD, 6 runs (100 atoms): 1,784 to 2,529 s each on 4 vCPUs (AMD EPYC).", "r²SCAN relaxation of the glass in our DFT code, 6 runs (100 atoms): 247 to 504 s each on 16 vCPUs (AMD EPYC, Intel Xeon).", "levels of the glass in our DFT code, once with HSE06 and twice with dielectric-dependent PBE0, 6 runs (100 atoms): 262 to 524 s each on 16 vCPUs (AMD EPYC, Intel Xeon).", "melt and quench of the insulator on the channel with PET-MAD, 10 runs (285 atoms): 792 to 3,002 s each on 16 vCPUs (AMD EPYC, Intel Xeon).", "r²SCAN relaxation of the stack in our DFT code, 10 runs (375 atoms): 328 to 836 s each on 16 vCPUs (AMD EPYC, Intel Xeon)."]}